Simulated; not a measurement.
{"series": "Ions by the loss of CO from Ru(CO)ₙ(PMe3), in the gas", "what_changes": "the number of CO ligands, n", "about": "These values are gathered from the members' own records, and the series may have further members that aren't given here. A pair of members is compared in the methods that have both. The methods disagree on it if two put it in opposite orders, each by more than any stated margin, and it's otherwise too close to tell if one is within that margin. Signs are counted likewise. A percentage is null where the mean size is within the margin. Agreement between methods doesn't show that they're right.", "quantities": [{"quantity": "the threshold at 0 K of dissociative ionisation, in eV", "methods_and_checks": ["A threshold is the least energy that an electron has to bring for the parts at rest, with no barrier or resonance calculated, and a negative one means that the step gives out energy. Single points in PySCF, in a triple-zeta basis with diffuse functions (quadruple zeta for CCSD(T)), on ωB97X-D3(BJ) structures, with a shared spin–orbit shift and, unless the value is vertical, zero-point energy. A member may never have been made. Each ion has the lowest form that any start reached. Other isomers weren't searched for, and may lie lower. The check that follows covers only the members that are marked as within it. On 16 measured thresholds of dissociative ionisation (of halomethanes, three hydrides and three carbonyls), ωB97M-V is off by a mean of 0.25 eV (2.1%), which passes the limit of 3% that was set beforehand, as do its trends."], "members": [{"member": "e⁻ + Ru(CO)(PMe3) → Ru(PMe3)⁺ + CO + 2 e⁻", "note": "ωB97M-V is 0.62 eV from CCSD(T) for this value, so the main value is unsure. CCSD(T) is unsure, since its triples move it by 0.94 eV for this value. Its own record has more doubts.", "ωB97M-V": 7.5, "PBE0-D3(BJ)": 7.89, "r²SCAN-D4": 8.3, "B2GP-PLYP-D3(BJ)": 8.41, "CCSD(T)": 8.12}, {"member": "e⁻ + Ru(CO)2(PMe3) → Ru(CO)(PMe3)⁺ + CO + 2 e⁻", "note": "ωB97M-V lies 0.34 eV outside the other functionals' range for this value, so the main value is unsure. In smaller compounds of transition metals where it did so, CCSD(T) usually lay towards the others.", "ωB97M-V": 7.48, "PBE0-D3(BJ)": 7.81, "r²SCAN-D4": 8.0, "B2GP-PLYP-D3(BJ)": 8.2}, {"member": "e⁻ + Ru(CO)3(PMe3) → Ru(CO)2(PMe3)⁺ + CO + 2 e⁻", "note": "ωB97M-V lies 0.43 eV outside the other functionals' range for this value, so the main value is unsure. In smaller compounds of transition metals where it did so, CCSD(T) usually lay towards the others.", "ωB97M-V": 7.83, "PBE0-D3(BJ)": 8.26, "r²SCAN-D4": 8.52, "B2GP-PLYP-D3(BJ)": 8.68}, {"member": "e⁻ + Ru(CO)4(PMe3) → Ru(CO)3(PMe3)⁺ + CO + 2 e⁻", "note": "ωB97M-V lies 0.41 eV outside the other functionals' range for this value, so the main value is unsure. In smaller compounds of transition metals where it did so, CCSD(T) usually lay towards the others.", "ωB97M-V": 7.69, "PBE0-D3(BJ)": 8.1, "r²SCAN-D4": 8.37, "B2GP-PLYP-D3(BJ)": 8.5}], "agreement": {"margin": 0.05, "all methods": {"on_each_member's_sign": {"agree": 4, "disagree": 0}, "on_each_pair's_order": {"agree": 5, "disagree": 0, "too_close_to_tell": 1}}, "PBE0-D3(BJ) against ωB97M-V": {"on_each_member's_sign": {"agree": 4, "disagree": 0}, "on_each_pair's_order": {"agree": 5, "disagree": 0, "too_close_to_tell": 1}, "mean_difference": 0.39, "mean_absolute_difference_as_percent_of_the_mean_size": 5.1, "mean_absolute_difference_in_changes_between_members_as_percent_of_their_mean_size": 25.8}, "r²SCAN-D4 against ωB97M-V": {"on_each_member's_sign": {"agree": 4, "disagree": 0}, "on_each_pair's_order": {"agree": 5, "disagree": 0, "too_close_to_tell": 1}, "mean_difference": 0.672, "mean_absolute_difference_as_percent_of_the_mean_size": 8.8, "mean_absolute_difference_in_changes_between_members_as_percent_of_their_mean_size": 68.5}, "B2GP-PLYP-D3(BJ) against ωB97M-V": {"on_each_member's_sign": {"agree": 4, "disagree": 0}, "on_each_pair's_order": {"agree": 5, "disagree": 0, "too_close_to_tell": 1}, "mean_difference": 0.822, "mean_absolute_difference_as_percent_of_the_mean_size": 10.8, "mean_absolute_difference_in_changes_between_members_as_percent_of_their_mean_size": 49.2}}}, {"quantity": "the threshold at 0 K of dissociative attachment, with the electron on what remains, in eV", "methods_and_checks": ["A threshold is the least energy that an electron has to bring for the parts at rest, with no barrier or resonance calculated, and a negative one means that the step gives out energy. Single points in PySCF, in a triple-zeta basis with diffuse functions (quadruple zeta for CCSD(T)), on ωB97X-D3(BJ) structures, with a shared spin–orbit shift and, unless the value is vertical, zero-point energy. A member may never have been made. Each ion has the lowest form that any start reached. Other isomers weren't searched for, and may lie lower. Thresholds of attachment aren't checked against measurements."], "members": [{"member": "e⁻ + Ru(CO)(PMe3) → Ru(PMe3)⁻ + CO", "note": "The triplet of Ru(CO)(PMe3) lies too close to its singlet to be sure of its spin. In ωB97M-V, Ru(PMe3)⁻ is a mixture of spins (⟨S²⟩ is 1.22, against 0.75 for a pure doublet), and no energy is corrected for that.", "ωB97M-V": 1.62, "PBE0-D3(BJ)": 1.94, "r²SCAN-D4": 2.02, "B2GP-PLYP-D3(BJ)": 2.33, "CCSD(T)": 1.78}, {"member": "e⁻ + Ru(CO)2(PMe3) → Ru(CO)(PMe3)⁻ + CO", "ωB97M-V": 1.35, "PBE0-D3(BJ)": 1.51, "r²SCAN-D4": 1.44, "B2GP-PLYP-D3(BJ)": 1.2}, {"member": "e⁻ + Ru(CO)3(PMe3) → Ru(CO)2(PMe3)⁻ + CO", "ωB97M-V": 0.86, "PBE0-D3(BJ)": 0.97, "r²SCAN-D4": 0.89, "B2GP-PLYP-D3(BJ)": 0.79}, {"member": "e⁻ + Ru(CO)4(PMe3) → Ru(CO)3(PMe3)⁻ + CO", "ωB97M-V": 0.32, "PBE0-D3(BJ)": 0.38, "r²SCAN-D4": 0.26, "B2GP-PLYP-D3(BJ)": 0.25}], "agreement": {"margin": 0.05, "all methods": {"on_each_member's_sign": {"agree": 4, "disagree": 0}, "on_each_pair's_order": {"agree": 6, "disagree": 0}}, "PBE0-D3(BJ) against ωB97M-V": {"on_each_member's_sign": {"agree": 4, "disagree": 0}, "on_each_pair's_order": {"agree": 6, "disagree": 0}, "mean_difference": 0.162, "mean_absolute_difference_as_percent_of_the_mean_size": 15.7, "mean_absolute_difference_in_changes_between_members_as_percent_of_their_mean_size": 18.9}, "r²SCAN-D4 against ωB97M-V": {"on_each_member's_sign": {"agree": 4, "disagree": 0}, "on_each_pair's_order": {"agree": 6, "disagree": 0}, "mean_difference": 0.115, "mean_absolute_difference_as_percent_of_the_mean_size": 14.0, "mean_absolute_difference_in_changes_between_members_as_percent_of_their_mean_size": 32.8}, "B2GP-PLYP-D3(BJ) against ωB97M-V": {"on_each_member's_sign": {"agree": 4, "disagree": 0}, "on_each_pair's_order": {"agree": 6, "disagree": 0}, "mean_difference": 0.105, "mean_absolute_difference_as_percent_of_the_mean_size": 24.1, "mean_absolute_difference_in_changes_between_members_as_percent_of_their_mean_size": 58.8}}}]}